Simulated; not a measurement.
{"formula": "TaNbPd", "space_group": "I4mm", "property": "Bader charges", "method": {"name": "r²SCAN, with Bader's analysis of the density", "program": "our DFT code", "known_error": "In our tests on over 100 crystals, our DFT code's and VASP's mean charges of an element differed by 0.01 e in the median, and by about 0.3 e at most, in perchlorates, where our DFT code's match a calculation with all the electrons."}, "notes": ["A Bader charge is not an oxidation state: in a salt it's usually smaller, and in an alloy it also counts how the atoms share the space.", "Our own script averages the atoms' charges, and gives any maximum of the density on a bond between two like atoms of a non-metal or metalloid to those atoms.", "Electrons between the atoms, as in an electride, count as an atom's unless the density has a maximum there.", "The values leave out spin–orbit coupling."], "caution": "The crystal's structure or ground state is in some doubt; see the notes after the results.", "values": {"mean_charges_e": {"Ta": 0.41, "Nb": 0.51, "Pd": -0.91}, "mean_basin_volumes_Å3": {"Ta": 16.6, "Nb": 15.9, "Pd": 17.8}}, "structure": {"cell": {"a": 2.804, "c": 12.807}, "sites": [["Ta", "2a", 0, 0, 0], ["Nb", "2a", 0, 0, 0.3228], ["Pd", "2a", 0, 0, 0.659]], "relaxed_in": "r²SCAN", "starting_structure": "a calculated one from the Alexandria database"}, "ground_state": {"method": "r²SCAN", "program": "our DFT code", "energy_above_hull_meV_per_atom": 43, "magnetic_order": "none"}, "notes_on_the_results": {"notes": ["The remaining notes are on the crystal's structure and ground state.", "The crystal lies 43 meV per atom above another structure of this formula, one from Alexandria in space group P4/nmm."]}, "run_times": {"this_property": ["Our DFT code, r²SCAN single point with Bader charges (3 atoms, 4,608 k-points): 29 s on 4 vCPUs (Intel Xeon)."]}}